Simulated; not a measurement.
{"formula": "AgPdBr4", "space_group": "C2/c", "property": "band gap", "method": {"name": "HSE06, without phonons or spin–orbit coupling", "program": "dft", "known_error": "In our one test on a magnet of a 4d or 5d metal HSE06's gap was about 2 eV wider than the measured one, and in 44 magnetic insulators of 3d metals it missed by 0.7 eV on average."}, "notes": ["HSE06's band edges were sought on its k-mesh, at points where the ground state's bands lie at or near their edges, and where its own levels pointed to a narrower gap. So a place that symmetry doesn't fix is usually taken from those bands, and is only rough.", "Coordinates of k are in the reciprocal axes of the conventional cell.", "The remaining notes are on the crystal's structure and ground state.", "r²SCAN+rVV10 can choose the wrong magnetic order, or give one to a crystal that really has none."], "structure": {"cell": {"a": 15.851, "b": 3.878, "c": 11.953, "beta": 122.6}, "sites": [["Ag", "4e", 0, 0.2188, 0.25], ["Pd", "4c", 0.25, 0.25, 0], ["Br", "8f", 0.0779, 0.2562, 0.9576], ["Br", "8f", 0.2012, 0.2965, 0.3269]], "relaxed_in": "r²SCAN+rVV10", "starting_structure": "a calculated one from the Alexandria database"}, "values": {"band_gap_eV": 0.96, "gap_type": "indirect", "valence_top_at": "zone-boundary point k = (1, 0, 0)", "conduction_bottom_at": "near k = (1.03, 0.21, −0.39)", "least_direct_gap_eV": 1.11, "least_direct_gap_at": "near k = (0.94, 0.19, −0.57)", "sizes_of_the_largest_moments_within_atomic_spheres_μB": {"Pd": 0.53, "Br": 0.15}}, "ground_state": {"method": "r²SCAN+rVV10", "program": "dft", "energy_above_hull_meV_per_atom": 28, "band_gap_eV": 0.18, "magnetic_order": "antiferromagnetic"}, "notes_on_the_results": {"notes": ["The remaining notes are on the crystal's structure and ground state.", "The crystal's relaxation began in space group P-1 with 12 atoms in the primitive cell, and ended within 0.03 Å of the higher symmetry of space group C2/c."]}, "run_times": {"this_property": ["HSE06 single point with band energies, 4 runs (12 atoms, 24 k-points, spin-polarised): from 31 s (bands at 11 k-points) to 85 s (bands at 15 k-points) on 16 vCPUs, summing to 4.4 min.", "PBEsol+U single point, 6 runs (12 atoms, 8 k-points, spin-polarised): 7 to 12 s each on 4 vCPUs (Intel Xeon), summing to 52 s.", "PBEsol+U search for the lowest filling of the orbitals (12 atoms, 8 k-points, spin-polarised, light settings): 12 s on 4 vCPUs (Intel Xeon).", "Together these used 74 vCPU-minutes."]}}